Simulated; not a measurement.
{"formula": "SrCeNi2P2", "space_group": "P-3m1", "property": "relaxed structure and formation energy", "method": {"name": "r²SCAN", "program": "dft", "known_error": "On compounds other than oxides and halides in our tests, it missed measured formation enthalpies by 0.06 eV per atom and volumes by 1.6% on average. Its competing phases and elements may have used any of our builds. Put on one zero, their energies agreed within 0.13 meV per atom in nine of ten, but about one magnetic run in fifty ended in another state."}, "notes": ["A learned potential took the relaxation's first steps, and DFT finished it. No distortion of lower symmetry was looked for, except any that an order of spins or orbitals brings, so the crystal may be unstable against one.", "The hull is built from a list of measured and predicted phases of these elements, in the same method. Most of those were relaxed by a learned potential and then loosely by DFT, which in a few left the potential's cell as it was.", "In our tests the cohesive energies of 22 transition metals missed by 0.4 eV per atom on average, and a compound carries its elements' errors in proportion.", "The states at the Fermi level are averaged over about 0.1 eV.", "Our list of phases has no other structure of this formula, so none was compared.", "r²SCAN leaves the 4f electron of trivalent Ce at the Fermi level, which can make an insulator a metal. A partly filled 4f shell has several states in r²SCAN, and a calculation can end in one that is up to 0.1 eV per atom above the lowest.", "r²SCAN can give a metal moments that are too large, or that the real one lacks, and can choose the wrong order.", "The moment on Ce is the spin alone, without the orbital moment, which opposes the spin and is usually larger."], "caution": "Some of these results are doubtful; see the notes after them.", "values": {"formation_energy_eV_per_atom": -1.132, "energy_above_hull_meV_per_atom": 9, "cohesive_energy_eV_per_atom": 4.77, "band_gap_eV": 0.0, "states_at_fermi_level_per_eV_per_atom": 0.97, "unenhanced_sommerfeld_coefficient_mJ_per_K2_per_mol_of_atoms": 2.28, "density_g_per_cm3": 6.0, "volume_Å3_per_atom": 18.76, "magnetic_order": "ferromagnetic", "kind_of_order_is_decided_in_this_method": false, "net_moment_μB_per_formula_unit": 0.52, "dimensions_of_bonding": 3, "is_polar": false, "nearest_neighbours_Å": {"Ni–P": 2.28, "Ce–Ni": 2.95, "Sr–P": 3.16}, "neighbours": {"Sr": "6 P at 3.16 Å [SrP₆ octahedron, angles 77 to 103°]", "Ce": "6 Ni at 2.95 Å and 6 P at 3.02 Å [CeP₆ octahedron, angles 82 to 98°]", "Ni": "3 P at 2.28 Å and 3 Ce at 2.95 Å [NiP₃ trigonal plane]", "P": "3 Ni at 2.28 Å, 3 Ce at 3.02 Å and 3 Sr at 3.16 Å"}, "shortest_distances_of_other_pairs_Å": {"Sr–Ni": 3.23, "Sr–Sr": 3.95, "Ce–Ce": 3.95, "Ni–Ni": 3.95}, "lowest_mixture_of_other_formulas": [{"formula": "CeNiP", "space_group": "P6_3/mmc", "share_of_atoms": 0.5, "formation_energy_eV_per_atom": -1.277}, {"formula": "SrNiP", "space_group": "Cmce", "share_of_atoms": 0.5, "formation_energy_eV_per_atom": -1.005, "structure_is_by_analogy": true}], "energy_above_that_mixture_meV_per_atom": 9}, "structure": {"cell": {"a": 3.951, "c": 8.327}, "sites": [["Sr", "1a", 0, 0, 0], ["Ce", "1b", 0, 0, 0.5], ["Ni", "2d", "1/3", "2/3", 0.2748], ["P", "2d", "1/3", "2/3", 0.7371]], "relaxed_in": "r²SCAN", "before_relaxation": {"source": "a calculated one from the Alexandria database", "space_group": "P-3m1", "cell": {"a": 3.979, "c": 8.252}, "sites": [["Sr", "1a", 0, 0, 0], ["Ce", "1b", 0, 0, 0.5], ["Ni", "2d", "1/3", "2/3", 0.2761], ["P", "2d", "1/3", "2/3", 0.7337]]}}, "notes_on_the_results": {"notes": ["Through its 6 P, Sr shares faces with 2 Ce, edges with 6 Sr and 6 Ni, and corners with 12 Ce and 6 Ni. Through its 6 P, Ce shares faces with 2 Sr, edges with 6 Ce and 6 Ni, and corners with 12 Sr and 6 Ni. Through its 3 P, Ni shares edges with 3 Sr and 3 Ce, and corners with 3 Sr, 3 Ce and 6 Ni (Ni–P–Ni 120°).", "The formation energy is relative to fcc Sr (ferromagnetic in r²SCAN, unlike the real metal; the moments lower that metal by about 8 meV per Sr atom), fcc Ce, ferromagnetic fcc Ni and black P (measured enthalpies usually start from red P or else from white P, which lies higher).", "The relaxed crystal is itself among the listed phases, one from Alexandria.", "The magnetic order is undecided, since the lowest states are too close to rank with confidence."]}, "run_times": {"relaxation_and_ground_state": ["The learned potential PET-OMat, first guess at the structure, which DFT may not use (6 atoms): 10 s on 4 vCPUs (Intel Xeon).", "r²SCAN single point, 9 runs: from 9 s (6 atoms, 375 k-points, light settings) to 96 s (6 atoms, 1,152 k-points, spin-polarised) on 4 vCPUs (Intel Xeon), summing to 3.8 min.", "r²SCAN single point, 5 runs (spin-polarised): from 23 s to 55 s (both of those: 12 atoms, 576 k-points) on 16 vCPUs (Intel Xeon), summing to 3.4 min.", "r²SCAN relaxation, 4 runs (spin-polarised): from 29 s (6 atoms, 450 k-points, 9 steps) to 1.7 min (12 atoms, 168 k-points, 11 steps) on 16 vCPUs (Intel Xeon), summing to 4.3 min.", "r²SCAN single point with band energies (6 atoms, 1,152 k-points, bands at 202 k-points, spin-polarised): 18 s on 16 vCPUs (Intel Xeon).", "Together these used 2.4 vCPU-hours."]}}